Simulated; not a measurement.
{"formula": "Y8Zn2S", "space_group": "C2/m", "property": "orbital make-up of the electronic states", "method": {"name": "r²SCAN, with Löwdin's projections of the states", "program": "our DFT code", "known_error": "In our tests on 61 crystals, our DFT code and VASP agreed within 0.05 eV on a centre and 1 point on a share nine times in ten, but another choice of orbitals often changes a share by 10 to 60% of itself, and typically moves a centre by 0.1 eV, or by 0.3 for an early metal's d and 0.7 for a metal's p."}, "notes": ["Our DFT code projects the states on free atoms' orbitals, made orthogonal by Löwdin's method, and our own script averages over energy, so counts and shares are approximate.", "A shell's centre is the mean energy of the middle 80% of its filled states, over all its element's atoms, and its marks are the means around their 10% and 90% points. Its count includes its share of the bonds, so a formally empty shell has one too.", "In our tests against measurement (in arXiv:1505.05245 and arXiv:2007.11150), r²SCAN put the d states of Zn and Cd 1.6 to 3.2 eV too high.", "Energies are from the Fermi level, and states are counted down to −17 eV. A shell may have gaps between its marks, so its centre is a mean and needn't be a level. Weight in a distant band can pull a mark far out, and the centre too.", "Densities of states are of both spins, and are converged to about 5%, except beside narrow peaks and in dips. Those at the Fermi level are averaged over about 0.1 eV, so beside a steep edge they take in its tail.", "The rest of the states lies in shells that aren't named, such as most elements' outer s, or in no orbital, as between the atoms. Most metals' empty p shells aren't projected on, so their neighbours' counts and shares take in part of that weight.", "The d shell of Y is wide enough to take in part of the neighbours' states, so its weight in the filled states and at the Fermi level can be too high.", "The remaining notes are on the crystal's structure and ground state.", "r²SCAN can give a metal moments that are too large, or that the real one lacks, and can choose the wrong order."], "caution": "The crystal's structure or ground state is in some doubt; see the notes after the results.", "structure": {"cell": {"a": 17.949, "b": 3.769, "c": 9.166, "beta": 95.61}, "sites": [["Y", "4i", 0.0942, 0, 0.5345], ["Y", "4i", 0.1554, 0, 0.0025], ["Y", "4i", 0.2844, 0, 0.6656], ["Y", "4i", 0.4862, 0, 0.7833], ["Zn", "4i", 0.3311, 0, 0.2407], ["S", "2a", 0, 0, 0]], "relaxed_in": "r²SCAN", "starting_structure": "a calculated one from the Alexandria database"}, "values": {"filled_shells": {"Y 4d": {"electrons_per_atom": 2.1, "centre_eV": -1.19, "lower_mark_eV": -4.2, "upper_mark_eV": -0.2}, "Zn 3d": {"electrons_per_atom": 9.9, "centre_eV": -7.15, "lower_mark_eV": -7.2, "upper_mark_eV": -7.1}, "S 3p": {"electrons_per_atom": 4.6, "centre_eV": -4.99, "lower_mark_eV": -5.6, "upper_mark_eV": -3.6}}, "states_at_the_fermi_level_per_eV_per_atom": 0.55, "mean_states_per_eV_per_atom_in_ranges_from_the_fermi_level": {"−1.5 to 0 eV": 0.93, "−0.3 to 0 eV": 0.85, "0 to 0.3 eV": 0.59, "0 to 1.5 eV": 1.03}, "shares_at_the_fermi_level_percent": {"Y 4d": 80, "the rest": 20}, "states_at_the_fermi_level_per_eV_per_atom_of_its_element": {"Y 4d": 0.6, "Zn 3d": 0.009, "S 3p": 0.023}}, "ground_state": {"method": "r²SCAN", "program": "our DFT code", "energy_above_hull_meV_per_atom": 53, "magnetic_order": "antiferromagnetic", "kind_of_order_is_decided_in_this_method": false}, "notes_on_the_results": {"notes": ["Within 1.5 eV of the Fermi level the density of states, per eV and atom and averaged over about 0.1 eV, is highest (1.43) at +1.20 eV. Within 1.5 eV of the Fermi level it is lowest (0.53) at +0.05 eV.", "The remaining notes are on the crystal's structure and ground state.", "The magnetic order is undecided, since the lowest states are too close to rank with confidence."]}, "run_times": {"this_property": ["Our DFT code, r²SCAN single point with density of states (11 atoms, 400 k-points, 2,592-point k-mesh for the density of states, spin-polarised): 10 min on 16 vCPUs (AMD EPYC)."]}}